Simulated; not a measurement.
{"formula": "CuCrO2", "space_group": "R-3m", "property": "the elastic constants, and the bulk, shear and Young's moduli", "method": {"name": "small strains, starting from the crystal as relaxed in RPBE", "program": "our DFT code", "run_in": "RPBE", "as_run": ["Our DFT code strained the relaxed crystal, in RPBE."], "by_quantity": ["bulk modulus: RPBE, Hill's mean"], "in_general": "The cell is strained slightly along each independent direction, its atoms are relaxed, and the elastic constants are read from the stresses, in the ground state's own method and magnetic order. The moduli are Hill's means for a dense polycrystal at 0 K. They say how a perfect crystal gives at first, and nothing of when it yields or breaks. Our DFT code, VASP or ABINIT gives the forces and stresses, and our own scripts fit the constants to them. Outside our DFT code they also relax the atoms, and they correct VASP's stress for its cutoff."}, "notes": ["Our DFT code strained the relaxed crystal, in RPBE."], "structure": {"cell": {"a": 3.016, "c": 17.417}, "sites": [["Cu", "3a", 0, 0, 0], ["Cr", "3b", 0, 0, 0.5], ["O", "6c", 0, 0, 0.1078]], "relaxed_in": "RPBE", "starting_structure": "a measured one from the Crystallography Open Database"}, "values": {"bulk_modulus_in_GPa": 139, "shear_modulus_in_GPa": 52, "Young's_modulus_in_GPa": 138}, "notes_on_the_results": {"notes": ["Elastic constants in GPa (atoms relaxed under strains of about 1%, x along a and y in the plane of a and b, averaged over magnetic domains): C₁₁ = 189, C₁₂ = 63.3, C₁₃ = 116, C₃₃ = 399, C₄₄ = 31.6, C₁₄ = −3.8.", "A polycrystal, by Hill's mean: bulk modulus 139 GPa, shear modulus 51.8 GPa, Young's modulus 138 GPa, Poisson's ratio 0.33."]}, "run_times": {"this_calculation": ["Our DFT code, RPBE relaxation in a fixed cell for the elastic constants, 9 runs (16 atoms, 120 k-points, spin-polarised): from 11 s (1 step) to 73 s (5 steps) on 16 vCPUs, summing to 5.8 min."]}}